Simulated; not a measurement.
{"material": "Sn(100) on Mo₂C(111) (ζ-Fe₂N structure)", "family": "metal films on conducting carbides and nitrides", "design": {"metal": "Sn(100)", "substrate": "Mo2C(111)"}, "interface": "Sn(100) on Mo₂C(111) (ζ-Fe₂N structure)", "metal_structure": "β-tin", "model": "A clean film on a clean face, at 0 K. It is strained to a common cell with at least six of its atoms to a layer, and never to a smaller one or a multiple of that, even where the two lattices match, so it usually meets the face at many different sites. The work of adhesion is the work to part them, or twice the metal's surface energy if that is less. The contact angle follows from it by the Young–Dupré equation.", "method": "r²SCAN+rVV10 with PAW at 450 eV, in the DFT code. The learned potential PET-MAD searched for the face's reconstruction and the film's placing, and DFT relaxed the lowest that it found, with the ceramic's lower half held and the film's outer layers rigid. There is no dipole correction. Each material's crystal and surface energy, and an insulator's band edges, were calculated once beforehand, and aren't among this design's timed runs.", "check_against_measurements": {"summary": "The work of adhesion was compared with published wetting, mostly read at second hand (Samsonov 1980, Xiao 1996, Nicholas 1998, Frage 2002, and others). Nearly all is of liquid drops, whose works were divided by 0.78, the median ratio of the liquids' measured tensions to the calculated surface energies. Only six pairs on these crystals were scored, too few for a verdict. Changes between Ag, Cu, Co and Ni on TiN were 0.89 J/m² off, against 1.68 for predicting none. The one change of substrate was 2.7 J/m² off, against a single doubtful angle for Co on ZrN, so the least change is supported only for a change of metal. On TiN and TiC, Ag, Cu, Co and Sn came out 0.5 to 1.2 J/m² too high. Pairs that reacted in the laboratory or were disputed were left out, though some are allowed here, such as Co on TiC. The angle was not scored, and the height is unchecked. Those six are all on the rock salt structure. Two that were found later, Cu on Mo₂C and Ag on Ti₂SnC, were missed by 0.1 and 0.2 J/m². The second was calculated to wet fully, so its value is just twice silver's surface energy. The other structures are unchecked, as are films of Sb, Bi and compounds.", "properties": {"work of adhesion": {"bar": "missed, with an error in a change of 1.30 J/m² where at most 0.45 was allowed, on 4 independent changes where 8 were needed", "least_change_taken_as_resolved": "1.5 J/m²"}}}, "known_limit": "The work to part is the strained film's, while the metal's surface energy is the unstrained one. The contact angle, the cap on the work of adhesion and any interface energy therefore mix the two, and may be biased where the strain changes the film's area by over 5%, as it does in this cell. The size of that bias wasn't calculated.", "work_of_adhesion_J_per_m2": 1.19, "work_to_part_J_per_m2": 2.52, "work_to_part_before_sides_relax_J_per_m2": 3.13, "work_to_part_by_PET_MAD_J_per_m2": 1.98, "given_back_as_sides_relax_J_per_m2": {"film": 0.27, "ceramic": 0.34}, "contact_angle_degrees": 0, "metal_surface_energy_J_per_m2": 0.59, "ceramic_surface_energy_mean_of_both_faces_J_per_m2": 3.09, "first_layer_above_highest_ceramic_atom_angstrom": 1.53, "first_layer_to_nearest_ceramic_atom": {"Sn–Mo": {"least_angstrom": 2.74, "mean_angstrom": 2.84, "film_atoms": 10, "film_atoms_near_the_least": 10, "near_means_within_angstrom": 0.35}, "Sn–C": {"least_angstrom": 2.55, "mean_angstrom": 3.18, "film_atoms": 10, "film_atoms_near_the_least": 3, "near_means_within_angstrom": 0.35}}, "in_the_top_angstrom_of_a_cell_of_the_bare_face": "3 Mo and 2 C", "area_angstrom2": 98.0, "film_principal_strains": [0.0546, 0.0036], "angle_as_laid_between_film_shortest_in_plane_bond_and_face_shortest_repeat_degrees": 12.6, "k_mesh": [4, 2, 1], "crystals": ["Mo₂C is indexed in Pbcn, with a = 4.718 Å, b = 6.040 Å, c = 5.197 Å, as DFT relaxed it. It started from the Materials Project's entry mp-1552, which PET-MAD relaxed first."], "structure_relaxed_by_PET_MAD": {"cell_angstrom": [[7.02, 0.0, 0.0], [0.677, 13.955, 0.0], [0.0, 0.0, 29.867]], "elements": ["Mo", "Mo", "Mo", "Mo", "Mo", "Mo", "C", "C", "C", "C", "Mo", "Mo", "Mo", "Mo", "C", "C", "C", "C", "Mo", "Mo", "Mo", "Mo", "Mo", "Mo", "Mo", "Mo", "Mo", "Mo", "Mo", "Mo", "C", "C", "C", "C", "Mo", "Mo", "Mo", "Mo", "C", "C", "C", "C", "Mo", "Mo", "Mo", "Mo", "Mo", "Mo", "Mo", "Mo", "Mo", "Mo", "Mo", "Mo", "C", "C", "C", "C", "Mo", "Mo", "Mo", "Mo", "C", "C", "C", "C", "Mo", "Mo", "Mo", "Mo", "Mo", "Mo", "Sn", "Sn", "Sn", "Sn", "Sn", "Sn", "Sn", "Sn", "Sn", "Sn", "Sn", "Sn", "Sn", "Sn", "Sn", "Sn", "Sn", "Sn", "Sn", "Sn", "Sn", "Sn", "Sn", "Sn", "Sn", "Sn", "Sn", "Sn", "Sn", "Sn", "Sn", "Sn", "Sn", "Sn", "Sn", "Sn", "Sn", "Sn", "Sn", "Sn"], "positions_angstrom": [[2.748, 0.836, 5.5], [6.596, 7.814, 5.5], [5.554, 0.463, 6.064], [2.382, 7.441, 6.064], [4.606, 5.487, 6.278], [1.435, 12.465, 6.278], [4.188, 2.102, 6.064], [1.017, 9.079, 6.064], [2.575, 5.328, 6.086], [6.423, 12.306, 6.086], [0.549, 5.262, 6.608], [4.397, 12.239, 6.608], [2.688, 3.382, 6.91], [6.536, 10.36, 6.91], [0.608, 3.217, 6.891], [4.456, 10.195, 6.891], [6.092, 6.743, 7.039], [2.92, 13.72, 7.039], [5.583, 3.144, 7.264], [2.412, 10.121, 7.264], [0.728, 1.204, 7.472], [4.576, 8.181, 7.472], [3.727, 0.91, 8.03], [0.555, 7.887, 8.03], [2.688, 6.031, 8.271], [6.536, 13.009, 8.271], [5.586, 5.739, 8.809], [2.415, 12.717, 8.809], [0.778, 3.809, 9.06], [4.626, 10.786, 9.06], [0.285, 0.193, 9.286], [4.134, 7.17, 9.286], [5.719, 3.682, 9.286], [2.548, 10.659, 9.286], [3.641, 3.549, 9.51], [7.489, 10.526, 9.51], [5.886, 1.657, 9.86], [2.716, 8.639, 9.87], [3.808, 1.509, 10.07], [0.638, 8.492, 10.074], [2.193, 4.983, 10.073], [6.033, 11.945, 10.094], [1.726, 1.388, 10.269], [5.577, 8.359, 10.273], [0.764, 6.442, 10.588], [4.599, 13.41, 10.568], [3.664, 6.129, 11.037], [7.49, 13.11, 11.047], [5.872, 4.33, 11.295], [2.659, 11.299, 11.314], [1.817, 3.954, 11.874], [5.658, 10.949, 11.94], [3.96, 2.022, 12.099], [0.784, 9.014, 12.094], [7.355, 5.385, 12.389], [4.161, 12.386, 12.377], [1.916, 1.936, 12.367], [5.747, 8.91, 12.348], [6.867, 1.788, 12.479], [3.686, 8.769, 12.486], [5.86, 6.879, 12.793], [2.644, 13.854, 12.763], [3.83, 6.759, 13.08], [7.611, 13.76, 13.095], [5.393, 3.2, 13.017], [2.152, 10.165, 13.058], [1.799, 6.601, 13.271], [5.549, 13.639, 13.328], [4.0, 4.699, 13.459], [0.784, 11.72, 13.506], [6.817, 4.277, 14.021], [3.575, 11.257, 13.996], [11.608, 2.338, 15.175], [12.259, 5.735, 15.852], [7.254, 7.875, 15.285], [8.923, 11.085, 16.184], [9.907, -0.245, 15.553], [7.773, 2.017, 15.532], [9.12, 4.84, 15.58], [10.333, 8.324, 15.392], [12.897, 10.424, 15.248], [13.88, 13.366, 15.848], [6.378, 0.051, 18.673], [7.925, 2.741, 18.509], [9.417, 5.563, 18.457], [10.921, 8.338, 18.455], [12.457, 11.066, 18.364], [10.896, 1.843, 18.483], [12.387, 4.507, 18.609], [6.895, 7.307, 18.349], [8.265, 9.966, 18.758], [10.08, 13.046, 18.484], [11.323, 2.644, 21.433], [12.862, 5.434, 21.433], [7.382, 8.226, 21.433], [8.921, 11.016, 21.433], [9.783, -0.148, 21.433], [7.428, 1.946, 21.433], [8.967, 4.737, 21.433], [10.507, 7.528, 21.433], [12.046, 10.319, 21.433], [13.585, 13.11, 21.433], [6.274, -0.148, 24.367], [7.813, 2.644, 24.367], [9.352, 5.434, 24.367], [10.892, 8.226, 24.367], [12.431, 11.016, 24.367], [10.938, 1.946, 24.367], [12.477, 4.737, 24.367], [6.997, 7.528, 24.367], [8.536, 10.319, 24.367], [10.076, 13.11, 24.367]]}, "structure_relaxed_by_DFT": {"cell_angstrom": [[7.02, 0.0, 0.0], [0.677, 13.955, 0.0], [0.0, 0.0, 29.867]], "elements": ["Mo", "Mo", "Mo", "Mo", "Mo", "Mo", "C", "C", "C", "C", "Mo", "Mo", "Mo", "Mo", "C", "C", "C", "C", "Mo", "Mo", "Mo", "Mo", "Mo", "Mo", "Mo", "Mo", "Mo", "Mo", "Mo", "Mo", "C", "C", "C", "C", "Mo", "Mo", "Mo", "Mo", "C", "C", "C", "C", "Mo", "Mo", "Mo", "Mo", "Mo", "Mo", "Mo", "Mo", "Mo", "Mo", "Mo", "Mo", "C", "C", "C", "C", "Mo", "Mo", "Mo", "Mo", "C", "C", "C", "C", "Mo", "Mo", "Mo", "Mo", "Mo", "Mo", "Sn", "Sn", "Sn", "Sn", "Sn", "Sn", "Sn", "Sn", "Sn", "Sn", "Sn", "Sn", "Sn", "Sn", "Sn", "Sn", "Sn", "Sn", "Sn", "Sn", "Sn", "Sn", "Sn", "Sn", "Sn", "Sn", "Sn", "Sn", "Sn", "Sn", "Sn", "Sn", "Sn", "Sn", "Sn", "Sn", "Sn", "Sn", "Sn", "Sn"], "positions_angstrom": [[2.748, 0.836, 5.5], [6.596, 7.814, 5.5], [5.554, 0.463, 6.064], [2.382, 7.441, 6.064], [4.606, 5.487, 6.278], [1.435, 12.465, 6.278], [4.188, 2.102, 6.064], [1.017, 9.079, 6.064], [2.575, 5.328, 6.086], [6.423, 12.306, 6.086], [0.549, 5.262, 6.608], [4.397, 12.239, 6.608], [2.688, 3.382, 6.91], [6.536, 10.36, 6.91], [0.608, 3.217, 6.891], [4.456, 10.195, 6.891], [6.092, 6.743, 7.039], [2.92, 13.72, 7.039], [5.583, 3.144, 7.264], [2.412, 10.121, 7.264], [0.728, 1.204, 7.472], [4.576, 8.181, 7.472], [3.727, 0.91, 8.03], [0.555, 7.887, 8.03], [2.688, 6.031, 8.271], [6.536, 13.009, 8.271], [5.586, 5.739, 8.809], [2.415, 12.717, 8.809], [0.778, 3.809, 9.06], [4.626, 10.786, 9.06], [0.285, 0.193, 9.286], [4.134, 7.17, 9.286], [5.719, 3.682, 9.286], [2.548, 10.659, 9.286], [3.641, 3.549, 9.51], [7.489, 10.526, 9.51], [5.901, 1.662, 9.868], [2.728, 8.638, 9.87], [3.82, 1.518, 10.071], [0.64, 8.502, 10.077], [2.19, 4.974, 10.08], [6.034, 11.939, 10.102], [1.73, 1.391, 10.288], [5.57, 8.357, 10.302], [0.767, 6.439, 10.573], [4.601, 13.404, 10.544], [3.665, 6.129, 11.05], [7.498, 13.112, 11.055], [5.857, 4.367, 11.283], [2.649, 11.326, 11.294], [1.796, 3.986, 11.854], [5.629, 10.963, 11.912], [3.956, 2.04, 12.101], [0.761, 9.02, 12.091], [7.348, 5.412, 12.376], [4.161, 12.408, 12.359], [1.906, 1.957, 12.356], [5.724, 8.913, 12.354], [6.864, 1.803, 12.432], [3.655, 8.777, 12.446], [5.847, 6.885, 12.806], [2.642, 13.871, 12.739], [3.815, 6.76, 13.073], [7.608, 13.796, 13.088], [5.409, 3.223, 12.97], [2.139, 10.193, 13.019], [1.774, 6.631, 13.284], [5.522, 13.71, 13.302], [4.016, 4.702, 13.51], [0.778, 11.735, 13.506], [6.813, 4.27, 13.994], [3.558, 11.26, 13.962], [11.519, 2.393, 15.203], [12.3, 5.759, 15.788], [7.244, 7.944, 15.263], [8.944, 11.206, 16.166], [9.925, -0.223, 15.475], [7.714, 2.005, 15.47], [9.08, 4.867, 15.546], [10.355, 8.451, 15.334], [12.901, 10.48, 15.233], [13.889, 13.394, 15.786], [6.416, 0.093, 18.602], [7.978, 2.767, 18.392], [9.466, 5.61, 18.371], [10.969, 8.368, 18.358], [12.509, 11.104, 18.247], [10.982, 1.894, 18.323], [12.438, 4.539, 18.49], [6.926, 7.298, 18.252], [8.294, 9.942, 18.679], [10.165, 13.126, 18.39], [11.32, 2.659, 21.332], [12.86, 5.45, 21.332], [7.379, 8.241, 21.332], [8.919, 11.032, 21.332], [9.781, -0.132, 21.332], [7.426, 1.961, 21.332], [8.965, 4.752, 21.332], [10.504, 7.543, 21.332], [12.044, 10.334, 21.332], [13.583, 13.125, 21.332], [6.271, -0.132, 24.266], [7.811, 2.659, 24.266], [9.35, 5.45, 24.266], [10.889, 8.241, 24.266], [12.428, 11.032, 24.266], [10.936, 1.961, 24.266], [12.475, 4.752, 24.266], [6.995, 7.543, 24.266], [8.534, 10.334, 24.266], [10.073, 13.125, 24.266]]}, "work_of_adhesion_is_capped": "The calculated work to part is larger than the metal's own work of cohesion, so the work of adhesion is the latter. The work to part is the interface's, and a margin of under about 0.1 J/m² doesn't settle which would break first.", "notes_on_the_results": {"warnings": ["Relaxed from where they part, the two sides would give 2.61 J/m². The work to part is less, since a side lies lower when it's relaxed as it was first made."]}, "run_times": ["search of a film's placings with PET-MAD (112 atoms): 85 s on 16 vCPUs (AMD EPYC).", "r²SCAN+rVV10 relaxation of a slab, 5 runs (40 to 112 atoms): 45 to 793 s each on 16 vCPUs (AMD EPYC)."]}